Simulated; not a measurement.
{"formula": "RuSbS", "space_group": "P2_1/c", "property": "band gap", "method": {"name": "HSE06, without phonons or spin–orbit coupling, but for the values that name the coupling", "program": "dft"}, "notes": ["The change that spin–orbit coupling makes to the gap is from HSE06 made self-consistent with it.", "Coordinates of k are in the reciprocal axes of the conventional cell."], "values": {"band_gap_eV": 1.54, "gap_type": "indirect", "valence_top_at": "zone-boundary point k = (0.5, 0.5, −0.5)", "conduction_bottom_at": "Γ", "least_direct_gap_eV": 1.72, "least_direct_gap_at": "zone-boundary point k = (0.5, 0.5, −0.5)", "band_gap_with_spin_orbit_eV": 1.49, "least_direct_gap_with_spin_orbit_eV": 1.62}, "structure": {"cell": {"a": 6.221, "b": 6.158, "c": 6.232, "beta": 111.59}, "sites": [["Ru", "4e", 0.204, 0.0124, 0.1974], ["Sb", "4e", 0.3506, 0.6287, 0.1291], ["S", "4e", 0.1471, 0.1321, 0.8204]], "relaxed_in": "r²SCAN", "starting_structure": "a calculated one from the Materials Project"}, "ground_state": {"method": "r²SCAN", "program": "dft", "energy_above_hull_meV_per_atom": 0, "band_gap_eV": 1.05, "band_gap_with_spin_orbit_eV": 1.05, "magnetic_order": "none"}, "notes_on_the_results": {"on_the_method": {"known_error": "In our tests on 13 compounds of Ru, Rh or Os without moments, to which it gave under 2.3 eV, HSE06's gap was always wider than the measured one, by 0.35 eV on average."}}, "run_times": {"this_property": ["HSE06 single point with band energies, 2 runs (12 atoms): 17 s (20 k-points, bands at 2 k-points) and 46 s (72 k-points, bands at 6 k-points) on 16 vCPUs (AMD EPYC).", "HSE06+SOC single point with band energies (12 atoms, 20 k-points, bands at 2 k-points): 2.1 min on 16 vCPUs (AMD EPYC).", "Together these used 51 vCPU-minutes."]}}